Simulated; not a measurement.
{"material": "4 layers of GaS, stacked as AbbA BccB CaaC BccB", "series": ["4 layers of GaS: the stacking changes"], "method": "Plane-wave PAW DFT in VASP, with static nuclei and a dipole correction, for a free-standing stack. It's relaxed in r²SCAN+rVV10 at 480 eV and 12×12 k-points, and again in each of rev-vdW-DF2, optB86b-vdW and LDA, on that method's own lattice. The lattice is the lone layer's. HSE06-D3(BJ) gives single points on the r²SCAN+rVV10 structures, at 350 eV and 6×6 k-points. Levels are generalised Kohn–Sham ones, on the mesh and the lines of symmetry, or for HSE06 on its mesh and at the main method's edges and valleys. Spin–orbit coupling is left out unless it's named, and starts with spin were tried in r²SCAN+rVV10. Each layer's type of structure is assumed, and it may never have been made in that form. The stacking is chosen, and keeps its threefold symmetry. It needn't be the lowest. The FFT grids are set by hand, so that compared runs share them, and VASP warns wherever one is under its accurate size.", "definitions": "A stacking's letters are its planes' sites from the bottom, with capitals for the anions and a space between layers. Two layers are parallel if the sites run the same way from the first plane of each to its second. The binding energy is against the layers alone on the same lattice, per area of one interface, and a spacing is between the facing planes of atoms. The potential's step is the electrostatic potential in the vacuum above less that below, and so is positive where the dipole points up. An electron's vacuum level is that much higher below than above. The polarisation is the dipole per area, which is ε₀ times the step. The moved electrons are those that cross the middle of a gap as the layers are put together.", "known_errors": ["Against measurements, r²SCAN+rVV10's mean absolute error, as a share of their mean, is 16% for the steps of BN's and four dichalcogenides' parallel stacks of 2 to 6 layers (chiefly Wang et al., arXiv:2108.07659, and Cao et al., arXiv:2407.20303; 14 values, mostly too low; 18% in changes between like cases, with 13 of 16 the right way; mark met); 0.3% for hexagonal layers' lattice constants, against their bulk crystals' (11 values, mostly too high; 2.2% in changes between like cases, with 53 of 53 the right way; mark met); 1.6% for the distances between layers' middles, against their bulk crystals' (13 values, mostly too high; 3.4% in changes between like cases, with 67 of 67 the right way; mark met). The marks are our own, and were set beforehand.", "r²SCAN+rVV10's steps are 10% off measured ones in bilayers and 20% in thicker stacks, for BN and dichalcogenides. It puts MoS₂'s above those of WS₂, MoSe₂ and WSe₂, where the one study of all four puts it lowest.", "The LDA has no long-range dispersion. Its binding energies in an early sample of bilayers differ from r²SCAN+rVV10's by 34% (144 cases, mostly below, and 50% at worst).", "Band edges and gaps weren't checked against measurements. These methods' gaps, HSE06's included, are usually under a free layer's quasiparticle gap."], "layers": [{"layer": "GaS", "structure": "of GaSe's type", "r²SCAN+rVV10": {"own_lattice_constant_A": 3.576, "strain_percent": 0.0, "size_of_its_own_step_V": 0.0}}], "each_layer_against_the_one_below": ["parallel", "parallel", "parallel"], "lattice_constant_A": {"r²SCAN+rVV10": 3.576, "rev-vdW-DF2": 3.6, "optB86b-vdW": 3.592, "LDA": 3.532}, "binding_energy_meV_per_A2": {"r²SCAN+rVV10": 15.56, "LDA": 8.47}, "spacings_from_the_bottom_A": {"r²SCAN+rVV10": [3.187, 3.181, 3.187], "rev-vdW-DF2": [3.115, 3.107, 3.115], "optB86b-vdW": [3.116, 3.113, 3.115], "LDA": [3.016, 3.013, 3.016]}, "potential's_step_mV": {"r²SCAN+rVV10": -10.4, "rev-vdW-DF2": -17.0, "optB86b-vdW": -16.0, "LDA": -23.3, "HSE06-D3(BJ)": -7.0}, "methods_agree_on_its_sign": "yes", "polarisation_pC_per_m": {"r²SCAN+rVV10": -0.092, "rev-vdW-DF2": -0.151, "optB86b-vdW": -0.142, "LDA": -0.206, "HSE06-D3(BJ)": -0.062}, "rise_of_the_mean_potential_at_the_atoms_from_each_layer_to_the_next_mV": {"r²SCAN+rVV10": [-4.1, -10.7, 4.5], "rev-vdW-DF2": [-8.5, -17.1, 8.4], "rev-vdW-DF2 with spin–orbit coupling": [-8.5, -17.1, 8.5], "optB86b-vdW": [-8.3, -16.0, 8.3], "LDA": [-17.7, -24.0, 18.3], "HSE06": [0.2, -7.0, -0.1]}, "electrons_moved_up_across_each_gap_1e12_per_cm2": {"r²SCAN+rVV10": [0.49, 0.52, -0.5]}, "gap_eV": {"r²SCAN+rVV10": 2.084, "rev-vdW-DF2": 1.732, "rev-vdW-DF2 with spin–orbit coupling": 1.731, "optB86b-vdW": 1.792, "LDA": 1.607, "HSE06": 2.561}, "valence_and_conduction_edges_against_the_vacuum_above_eV": {"r²SCAN+rVV10": [-5.963, -3.879], "rev-vdW-DF2": [-5.906, -4.174], "rev-vdW-DF2 with spin–orbit coupling": [-5.904, -4.173], "optB86b-vdW": [-5.883, -4.091], "LDA": [-5.797, -4.19], "HSE06": [-6.268, -3.707]}, "their_places": {"r²SCAN+rVV10": ["0.07 of the way from Γ to K, with 13%, 36%, 37% and 14% on the layers from the bottom", "M, with 16%, 39%, 40% and 5% on the layers from the bottom"], "rev-vdW-DF2 with spin–orbit coupling": ["0.10 of the way from Γ to K, with 13%, 36%, 38% and 14% on the layers from the bottom", "Γ, with 21%, 31%, 29% and 18% on the layers from the bottom"], "HSE06": ["Γ, with 13%, 37%, 37% and 13% on the layers from the bottom", "M, with 16%, 39%, 40% and 5% on the layers from the bottom"]}, "r²SCAN+rVV10_structure": {"cell_A": [[3.0972, -1.7882, 0.0], [3.0972, 1.7882, 0.0], [0.0, 0.0, 42.0]], "fractional_positions": {"S": "0.0000 0.0000 0.1677; 0.0000 0.0000 0.2770; 0.3333 0.3333 0.3529; 0.3333 0.3333 0.4621; 0.6667 0.6667 0.5379; 0.6667 0.6667 0.6471; 0.3333 0.3333 0.7230; 0.3333 0.3333 0.8323", "Ga": "0.3333 0.3333 0.1934; 0.3333 0.3333 0.2514; 0.6667 0.6667 0.3785; 0.6667 0.6667 0.4365; 0.0000 0.0000 0.5635; 0.0000 0.0000 0.6215; 0.6667 0.6667 0.7486; 0.6667 0.6667 0.8066"}}, "run_times": ["r²SCAN+rVV10 relaxation in VASP, 2 runs (4 atoms): 421 to 464 s each on 8 vCPUs (AMD EPYC).", "r²SCAN+rVV10 relaxation in VASP (16 atoms): 1,065 s on 32 vCPUs (AMD EPYC).", "r²SCAN+rVV10 relaxation in VASP (4 atoms): 190 s on 16 vCPUs (Intel Xeon).", "r²SCAN+rVV10 single point and bands in VASP (16 atoms): 616 s on 32 vCPUs (AMD EPYC).", "rev-vdW-DF2 relaxation in VASP, 2 runs (4 atoms): 139 to 238 s each on 8 vCPUs (Intel Xeon).", "rev-vdW-DF2 relaxation in VASP, 2 runs (16 atoms): 420 to 2,163 s each on 16 vCPUs (AMD EPYC).", "rev-vdW-DF2 single point and bands in VASP (16 atoms): 346 s on 32 vCPUs (AMD EPYC).", "rev-vdW-DF2 single point and bands with spin–orbit coupling in VASP (16 atoms): 2,211 s on 32 vCPUs (AMD EPYC).", "optB86b-vdW relaxation in VASP, 2 runs (4 atoms): 146 to 241 s each on 8 vCPUs (AMD EPYC, Intel Xeon).", "optB86b-vdW relaxation in VASP (16 atoms): 1,396 s on 16 vCPUs (AMD EPYC).", "optB86b-vdW single point and bands in VASP (16 atoms): 356 s on 32 vCPUs (AMD EPYC).", "LDA relaxation in VASP, 2 runs (4 atoms): 76 to 93 s each on 8 vCPUs (Intel Xeon).", "LDA relaxation in VASP (16 atoms): 633 s on 16 vCPUs (AMD EPYC).", "LDA single point and bands in VASP (16 atoms): 185 s on 32 vCPUs (Intel Xeon).", "r²SCAN+rVV10 single points with spin in VASP (16 atoms): 1,443 s on 32 vCPUs (AMD EPYC).", "r²SCAN+rVV10 single points of the layers, together and alone, in VASP (16 atoms): 723 s on 32 vCPUs (AMD EPYC).", "HSE06-D3(BJ) single point in VASP (16 atoms): 2,407 s on 32 vCPUs (Intel Xeon)."]}